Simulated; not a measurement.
{"formula": "In2SeS2", "space_group": "I4_1md", "property": "second-order optical susceptibility", "method": {"name": "r²SCAN perturbation theory to third order, for the electrons at low frequency with the ions held, on the structure from r²SCAN+rVV10", "program": "The DFT code, with our own scripts for the figures over directions", "known_error": "In our tests on 17 crystals with gaps over 1.5 eV in r²SCAN, a main entry was typically 15% from the one measured with infrared light and at worst 3 times it, in NaNO₂, and small entries were far rougher."}, "notes": ["The response has local fields but no excitons, and keeps r²SCAN's own gap, which is about 2.2 eV on its k-mesh, though a mesh can miss the band edges.", "d is half of χ⁽²⁾, in Voigt's notation with x, y and z along a, b and c. Symmetry, and Kleinman's at low frequency, gives the entries that aren't listed, and all change sign in the inverted crystal.", "A powder's d is Kurtz and Perry's root mean square over orientations, which ignores phase matching. The largest d is a size, without its sign.", "The remaining notes are on the crystal's structure and ground state.", "The gap in r²SCAN+rVV10 is typically 20 to 30% too narrow, by our tests."], "structure": {"cell": {"a": 7.324, "c": 11.245}, "sites": [["In", "8b", 0, 0.234, 0], ["Se", "4a", 0, 0, 0.6066], ["S", "8b", 0, 0.2499, 0.2194]], "relaxed_in": "r²SCAN+rVV10", "starting_structure": "a calculated one, made by putting other elements into a structure from the Materials Project or the Crystallography Open Database and relaxing it with the learned potential PET-OMat"}, "values": {"powder_d_pm_per_V": 3.98, "largest_d_with_pump_and_harmonic_polarised_alike_pm_per_V": 9.77, "light_polarised_for_that_d": "along c", "d_pm_per_V": {"d33": 9.77, "d31": -1.54}, "refractive_indices_for_light_polarised": {"across c": 2.208, "along c": 2.152}, "miller_ratio_pm_per_V": 0.073}, "ground_state": {"method": "r²SCAN+rVV10", "program": "dft", "energy_above_hull_meV_per_atom": 70, "magnetic_order": "none"}, "notes_on_the_results": {"notes": ["Miller's ratio is the powder's d over the cube of the mean linear susceptibility. The run bounds its own numerical error at 0.03 pm/V in an entry of d."]}, "run_times": {"this_property": ["r²SCAN DFPT Raman tensors and χ⁽²⁾ with their ground state (10 atoms, 4×4×4 k-mesh, further k-points of its own for the field's response): 87 s on 16 vCPUs (AMD EPYC)."]}}